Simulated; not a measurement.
{"formula": "HgTe", "space_group": "F-43m", "property": "the optical frequencies, with the atoms that move in each", "method": {"name": "lattice dynamics at Γ, starting from the crystal as relaxed in PBE+D3", "program": "our DFT code", "run_in": "PBE+D3", "as_run": ["Our DFT code calculated the vibrations at Γ by perturbation theory in PBE+D3, for the relaxed crystal."], "in_general": "The harmonic frequencies at the zone centre of the primitive cell are calculated in the ground state's own method and magnetic order, for a metal or an insulator. They leave out the longitudinal shift, anharmonicity and the rest of the zone, so they can't show that a crystal is stable. Against 15 or more crystals' measurements, r²SCAN's and HSE06's highest frequency was typically 2 or 3% off, more if soft. Our DFT code gives the force constants, or VASP the forces on displaced atoms, from which our own scripts take them. The scripts impose the crystal's symmetry and the acoustic sum rule, and find the modes."}, "notes": ["Our DFT code calculated the vibrations at Γ by perturbation theory in PBE+D3, for the relaxed crystal."], "values": {"lowest_optical_vibration_at_Γ_in_cm⁻¹": 108, "highest_vibration_at_Γ_without_the_longitudinal_shift_in_cm⁻¹": 108}, "structure": {"cell": {"a": 6.545}, "sites": [["Hg", "4a", 0, 0, 0], ["Te", "4c", 0.25, 0.25, 0.25]], "relaxed_in": "PBE+D3", "starting_structure": "a measured one from the Crystallography Open Database"}, "notes_on_the_results": {"notes": ["Optical vibrations at Γ in cm⁻¹: 108 (×3). Its kinetic energy is 61% Te and 39% Hg.", "Each element's frequency in cm⁻¹, if one of its atoms moved in every primitive cell, all in step, with the other atoms held, as a root mean square over sites and directions: Hg 67 and Te 84. The root mean square of all the frequencies at Γ, with the three acoustic ones as zero, is 76 cm⁻¹."]}, "run_times": {"this_calculation": ["Our DFT code, PBE+D3 DFPT Γ-point phonons with their ground state (2 atoms, 14×14×14 k-mesh): 28 s on 4 vCPUs (Intel Xeon)."]}}